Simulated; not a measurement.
{"series": "on bare wurtzite ZnO(10-10): first MCl₄ dissociates at its bond to Cl; and in this step the fragment gives Cl to the face", "what_changes": "the central atom M", "about": "These values are gathered from the members' own records, and the series may have further members that aren't given here. A pair of members is compared in the methods that have both. The methods disagree on it if two put it in opposite orders, each by more than any stated margin, and it's otherwise too close to tell if one is within that margin. Signs are counted likewise. A percentage is null where the mean size is within the margin. Agreement between methods doesn't show that they're right.", "quantities": [{"quantity": "the barrier from the lowest earlier minimum on the surface to the saddle, in eV", "methods_and_checks": ["Plane-wave PAW DFT on slabs in the DFT code, with no zero-point terms. A learned potential proposed the structures, r²SCAN+rVV10 converged them, and any other method is a single point on those. This sort of step hasn't been checked against measurements. Where 17 of our saddles' energies from the gas were set against experiments, mostly for small molecules on silicon and metals, r²SCAN+rVV10 was off by 0.38 eV on average (70% of their mean size), and too low in 16. On the same structures the error was 0.30 eV (55%) in rev-vdW-DF2, 0.28 eV (51%) in RPBE. RPBE has no dispersion term, so can put a state that dispersion binds, as it does a large adsorbed molecule, far too high. The methods' agreement is therefore also counted without it."], "members": [{"member": "Hf", "r²SCAN+rVV10": 0.05, "HSE06-D3(BJ)": 0.05, "rev-vdW-DF2": 0.15, "RPBE": 0.16, "ωB97M-V": 0.06}, {"member": "Ti", "r²SCAN+rVV10": 0.34, "HSE06-D3(BJ)": 0.38, "rev-vdW-DF2": 0.29, "RPBE": 0.32, "ωB97M-V": 0.39}], "agreement": {"margin": 0.03, "all methods but RPBE": {"on_each_member's_sign": {"agree": 2, "disagree": 0}, "on_each_pair's_order": {"agree": 1, "disagree": 0}}, "all methods": {"on_each_member's_sign": {"agree": 2, "disagree": 0}, "on_each_pair's_order": {"agree": 1, "disagree": 0}}, "HSE06-D3(BJ) against r²SCAN+rVV10": {"on_each_member's_sign": {"agree": 2, "disagree": 0}, "on_each_pair's_order": {"agree": 1, "disagree": 0}, "mean_difference": 0.02, "mean_absolute_difference_as_percent_of_the_mean_size": 10.3, "mean_absolute_difference_in_changes_between_members_as_percent_of_their_mean_size": 13.8}, "rev-vdW-DF2 against r²SCAN+rVV10": {"on_each_member's_sign": {"agree": 2, "disagree": 0}, "on_each_pair's_order": {"agree": 1, "disagree": 0}, "mean_difference": 0.025, "mean_absolute_difference_as_percent_of_the_mean_size": 38.5, "mean_absolute_difference_in_changes_between_members_as_percent_of_their_mean_size": 51.7}, "ωB97M-V against r²SCAN+rVV10": {"on_each_member's_sign": {"agree": 2, "disagree": 0}, "on_each_pair's_order": {"agree": 1, "disagree": 0}, "mean_difference": 0.03, "mean_absolute_difference_as_percent_of_the_mean_size": 15.4, "mean_absolute_difference_in_changes_between_members_as_percent_of_their_mean_size": 13.8}, "RPBE against r²SCAN+rVV10": {"on_each_member's_sign": {"agree": 2, "disagree": 0}, "on_each_pair's_order": {"agree": 1, "disagree": 0}, "mean_difference": 0.045, "mean_absolute_difference_as_percent_of_the_mean_size": 33.3, "mean_absolute_difference_in_changes_between_members_as_percent_of_their_mean_size": 44.8}}}, {"quantity": "the largest rise on the whole way from the reactants to the products, any desorption included, in eV", "methods_and_checks": ["Plane-wave PAW DFT on slabs in the DFT code, with no zero-point terms. A learned potential proposed the structures, r²SCAN+rVV10 converged them, and any other method is a single point on those. This sort of step hasn't been checked against measurements. Where 17 of our saddles' energies from the gas were set against experiments, mostly for small molecules on silicon and metals, r²SCAN+rVV10 was off by 0.38 eV on average (70% of their mean size), and too low in 16. On the same structures the error was 0.30 eV (55%) in rev-vdW-DF2, 0.28 eV (51%) in RPBE. RPBE has no dispersion term, so can put a state that dispersion binds, as it does a large adsorbed molecule, far too high. The methods' agreement is therefore also counted without it."], "members": [{"member": "Hf", "r²SCAN+rVV10": 0.05, "HSE06-D3(BJ)": 0.05, "rev-vdW-DF2": 0.15, "RPBE": 0.16, "ωB97M-V": 0.06}, {"member": "Ti", "r²SCAN+rVV10": 0.34, "HSE06-D3(BJ)": 0.38, "rev-vdW-DF2": 0.29, "RPBE": 0.32, "ωB97M-V": 0.39}], "agreement": {"margin": 0.03, "all methods but RPBE": {"on_each_member's_sign": {"agree": 2, "disagree": 0}, "on_each_pair's_order": {"agree": 1, "disagree": 0}}, "all methods": {"on_each_member's_sign": {"agree": 2, "disagree": 0}, "on_each_pair's_order": {"agree": 1, "disagree": 0}}, "HSE06-D3(BJ) against r²SCAN+rVV10": {"on_each_member's_sign": {"agree": 2, "disagree": 0}, "on_each_pair's_order": {"agree": 1, "disagree": 0}, "mean_difference": 0.02, "mean_absolute_difference_as_percent_of_the_mean_size": 10.3, "mean_absolute_difference_in_changes_between_members_as_percent_of_their_mean_size": 13.8}, "rev-vdW-DF2 against r²SCAN+rVV10": {"on_each_member's_sign": {"agree": 2, "disagree": 0}, "on_each_pair's_order": {"agree": 1, "disagree": 0}, "mean_difference": 0.025, "mean_absolute_difference_as_percent_of_the_mean_size": 38.5, "mean_absolute_difference_in_changes_between_members_as_percent_of_their_mean_size": 51.7}, "ωB97M-V against r²SCAN+rVV10": {"on_each_member's_sign": {"agree": 2, "disagree": 0}, "on_each_pair's_order": {"agree": 1, "disagree": 0}, "mean_difference": 0.03, "mean_absolute_difference_as_percent_of_the_mean_size": 15.4, "mean_absolute_difference_in_changes_between_members_as_percent_of_their_mean_size": 13.8}, "RPBE against r²SCAN+rVV10": {"on_each_member's_sign": {"agree": 2, "disagree": 0}, "on_each_pair's_order": {"agree": 1, "disagree": 0}, "mean_difference": 0.045, "mean_absolute_difference_as_percent_of_the_mean_size": 33.3, "mean_absolute_difference_in_changes_between_members_as_percent_of_their_mean_size": 44.8}}}]}